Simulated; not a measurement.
{"formula": "CsHg2S2Cl", "space_group": "Pmmn", "property": "Bader charges", "method": {"name": "r²SCAN+rVV10, with Bader's analysis of the density", "program": "our DFT code", "known_error": "In our tests on over 100 crystals, our DFT code's and VASP's mean charges of an element differed by 0.01 e in the median, and by about 0.3 e at most, in perchlorates, where our DFT code's match a calculation with all the electrons."}, "notes": ["Sites are numbered by element in the order of the structure's list, and are given only where an element's atoms differ by 0.05 e or more.", "A Bader charge is not an oxidation state: in a salt it's usually smaller, and in an alloy it also counts how the atoms share the space.", "Our own script averages the atoms' charges, and gives any maximum of the density on a bond between two like atoms of a non-metal or metalloid to those atoms.", "The values leave out spin–orbit coupling.", "The remaining notes are on the crystal's structure and ground state.", "The gap in r²SCAN+rVV10 is typically 20 to 30% too narrow, by our tests."], "values": {"mean_charges_e": {"Cs": 0.84, "Hg": 0.57, "S": -0.58, "Cl": -0.81}, "charges_of_unlike_sites_e": {"S1": -0.53, "S2": -0.64}, "mean_basin_volumes_Å3": {"Cs": 36.8, "Hg": 26.1, "S": 29.3, "Cl": 37.2}}, "structure": {"origin_choice": 2, "cell": {"a": 5.453, "b": 6.61, "c": 10.257}, "sites": [["Cs", "2a", 0.25, 0.25, 0.0019], ["Hg", "4e", 0.25, 0.0007, 0.6408], ["S", "2a", 0.25, 0.25, 0.4781], ["S", "2b", 0.25, 0.75, 0.8027], ["Cl", "2b", 0.25, 0.75, 0.1974]], "relaxed_in": "r²SCAN+rVV10", "starting_structure": "a calculated one from the Alexandria database"}, "ground_state": {"method": "r²SCAN+rVV10", "program": "our DFT code", "energy_above_hull_meV_per_atom": 108, "magnetic_order": "none"}, "notes_on_the_results": {"notes": ["The remaining notes are on the crystal's structure and ground state.", "The crystal's relaxation began in space group P2_1/m with 12 atoms in the primitive cell, and ended within 0.03 Å of the higher symmetry of space group Pmmn."]}, "run_times": {"this_property": ["Our DFT code, r²SCAN+rVV10 single point with Bader charges (12 atoms, 108 k-points): 15 s on 16 vCPUs (Intel Xeon)."]}}